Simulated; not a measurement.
{"formula": "Pb2PdCl6", "space_group": "P2_1/c", "property": "electric field gradients and quadrupole couplings", "method": {"name": "r²SCAN+rVV10", "program": "dft", "known_error": "In our tests on 74 crystals, 83 quadrupole couplings of various elements lay typically 10% from the measured ones, and within 25% four times in five, though small ones can be far off."}, "notes": ["The gradients are for atoms at rest. Vzz is the tensor's principal value of largest size. A coupling is the size of eQVzz/h, for the isotope's tabulated quadrupole moment Q (Stone, IAEA, INDC(NDS)-0833, 2021). A site's number counts its element's sites in the structure's order.", "Spin–orbit coupling is left out, which can move the gradients at and beside Pb. In our tests it moved some heavy elements' by next to nothing, and Bi's in Bi₂Se₃ by over half.", "We haven't compared a gradient at Pb with measurement, so the known error doesn't cover it.", "The remaining notes are on the crystal's structure and ground state.", "In our tests on compounds of Rh, Ir, Pd, Pt or Au with oxygen or a halogen, the gap in r²SCAN+rVV10 was typically 30 to 50% narrower than HSE06's, which may itself be too wide."], "values": {"sites": {"Pb": {"Vzz_1e21_V_per_m2": 9.44, "asymmetry": 0.55}, "Pd": {"Vzz_1e21_V_per_m2": null}, "Cl1": {"Vzz_1e21_V_per_m2": 15.6, "asymmetry": 0.04, "Vzz_axis": "towards a neighbouring Pd", "isotope": "35Cl", "quadrupole_coupling_size_MHz": 30.7, "highest_NQR_line_MHz": 15.4}, "Cl2": {"Vzz_1e21_V_per_m2": 14.4, "asymmetry": 0.47, "Vzz_axis": "towards a neighbouring Pd", "isotope": "35Cl", "quadrupole_coupling_size_MHz": 28.5, "highest_NQR_line_MHz": 14.8}, "Cl3": {"Vzz_1e21_V_per_m2": -9.25, "asymmetry": 0.36, "Vzz_axis": "at 88° to its shortest bond (to Pb)", "isotope": "35Cl", "quadrupole_coupling_size_MHz": 18.3, "highest_NQR_line_MHz": 9.33}}}, "structure": {"cell": {"a": 8.964, "b": 6.192, "c": 8.146, "beta": 90.85}, "sites": [["Pb", "4e", 0.2785, 0.0508, 0.6208], ["Pd", "2a", 0, 0, 0], ["Cl", "4e", 0.0487, 0.1923, 0.3483], ["Cl", "4e", 0.2457, 0.6106, 0.4717], ["Cl", "4e", 0.4385, 0.1369, 0.3282]], "relaxed_in": "r²SCAN+rVV10", "starting_structure": "a calculated one from the Materials Project"}, "ground_state": {"method": "r²SCAN+rVV10", "program": "dft", "energy_above_hull_meV_per_atom": 4, "magnetic_order": "none"}, "notes_on_the_results": {"notes": ["In 10²¹ V/m², Vzz comes out as −21.1 (asymmetry 0.03) at Pd. That isn't given as a value, since it's what is left of large parts that cancel, on which our codes have disagreed.", "By Löwdin's projections, Cl1's p orbital along the axis of Vzz holds 1.65 electrons, and the two across it 1.88 each on average; Cl2's p orbital along the axis of Vzz holds 1.65 electrons, and the two across it 1.87 each on average; Cl3's p orbital along the axis of Vzz holds 1.94 electrons, and the two across it 1.76 each on average. These counts move charge from anions to cations, so they compare only between sites with like neighbours, and to about 0.03 electron. In our tests such counts followed large changes of a gradient, but not always those of about 10%."]}, "run_times": {"this_property": ["r²SCAN+rVV10 single point with electric field gradients (18 atoms, 90 k-points): 12 s on 16 vCPUs (AMD EPYC).", "r²SCAN+rVV10 single point (18 atoms, 90 k-points): 18 s on 16 vCPUs (AMD EPYC).", "Together these used 8.0 vCPU-minutes."]}}